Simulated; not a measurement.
{"material": "Zn0.67Mg0.33O with Ga on 4.17% of the cation sites and compensating vacancies on 2.08% of the cation sites, stress-free", "wanted": "its permittivity, stiffness and piezoelectric constants", "series": ["Zn0.67Mg0.33O with 2 X on cation sites and 1 cation vacancy, in a cell of 48 formula units, stress-free: the element X changes", "Zn0.67Mg0.33O with 2n Ga on cation sites and n cation vacancies, in a cell of 48 formula units, stress-free: the number n changes"], "method": "Plane-wave PAW DFT in our DFT code, at 0 K, in a neutral periodic cell of 48 formula units, Zn29Mg16Ga2O48, with a smooth cutoff centred at 570 eV (510 in HSE06). Structures were searched with the learned potential PET-MAD, and relaxed on the forces of r²SCAN+rVV10. The cations are in one fixed quasi-random arrangement. Vacancies and guest anions are on the lowest sites that a search of the stress-free phase found. The cell's a and c are relaxed, and it keeps its hexagonal shape. Values in r²SCAN, PBEsol, LDA and HSE06 are each relaxed again in that functional, on its own lattice. Gaps are between the last filled and the first empty level on four k-points that include Γ, after a search for lower electronic states. Optical permittivities and Born charges are by perturbation theory, on k-points that our DFT code refines. The ions' harmonic response, the stiffness and the Berry phases are by finite differences on a shifted 2×2×2 k-mesh, and in HSE06 on those four points.", "definitions": "Permittivities are relative and at fixed strain, stiffnesses are at fixed field, and piezoelectric constants are the proper ones. All are those of one domain, with no part from moving walls, hopping defects or a change of phase. Axis 3 is c, from a cation to the anion that it bonds along c, and the tensors are averaged about it. d33f = e33/C33 and e31f = e31 − e33·C13/C33 are a clamped film's, kt² = e33²/(e33² + ε₀·ε33·C33), and the sound speed is the longitudinal one at open circuit. The effective polar frequency is that at which one vibration with all the Born charges' strength would give the ions' part of the permittivity. The shifts are means along axis 3, for a field or a strain along it, and linearity is tested only there. Coordinations are Hoppe's effective ones.", "known_errors": ["Mean errors of r²SCAN+rVV10 against measurements at room temperature, with marks that were set beforehand: undoped wurtzites' stiffness, 5% on 15 values (mark 10%); undoped wurtzites' piezoelectric constants, 17% on 6 values (mark 20%); undoped wurtzites' static permittivity, 8% on 5 values (mark 15%); d33 in wurtzite alloys other than AlScN, 57% on 4 values (mark 30%), which misses; their gain in d33, 37% on 6 changes with doping (mark 50%); wurtzites' optical permittivity, 12% on 11 values (mark 10%) and 37% on 5 changes with doping (mark 50%), which misses.", "For ZnO and its alloys alone, the sizes were off by these amounts: static permittivity +12 to +18% (2 values); constants e +9 to +43% (3 values); constants d +71 to +122% (2 values); stiffness −19 to +14% (5 values); optical permittivity +13 to +20% (7 values).", "Most alloys' measured values are films' or resonators', and laboratories differ by up to about half, so that error may not all be the method's. Strained films, GaN's piezoelectric constants and hosts other than AlN, GaN and ZnO weren't checked against measurements.", "Against denser k-meshes, in three alloys, the semilocal permittivities, stiffnesses and e33 moved by 0.2% at most, and the shears' e by under 2%.", "In 8 polar cells VASP, along our DFT code's patterns of shifts, differed on average by 12.6% in the ions' part of ε33, 1.2% in e33 and 0.3% in C33.", "In 12 nitride alloys, the standard deviation between two or three quasi-random arrangements was 0 to 8% in e33, 1 to 12% in d33f and 0 to 5% in ε33."], "phases": {"wurtzite": {"static_permittivity_33": {"r²SCAN+rVV10": 8.68, "r²SCAN": 8.73, "PBEsol": 9.37, "LDA": 8.86, "HSE06": 8.44}, "static_permittivity_11": {"r²SCAN+rVV10": 7.32, "r²SCAN": 7.39, "PBEsol": 8.04, "LDA": 7.63, "HSE06": 7.1}, "optical_permittivity_33": {"r²SCAN+rVV10": 3.67, "r²SCAN": 3.64, "PBEsol": 4.11, "LDA": 4.02, "HSE06": 3.34}, "optical_permittivity_11": {"r²SCAN+rVV10": 3.61, "r²SCAN": 3.58, "PBEsol": 4.04, "LDA": 3.95, "HSE06": 3.29}, "e33_C_per_m2": {"r²SCAN+rVV10": 1.52, "r²SCAN": 1.44, "PBEsol": 1.43, "LDA": 1.51, "HSE06": 1.35}, "e31_C_per_m2": {"r²SCAN+rVV10": -0.67, "r²SCAN": -0.64, "PBEsol": -0.63, "LDA": -0.66, "HSE06": -0.59}, "e15_C_per_m2": {"r²SCAN+rVV10": -0.46, "r²SCAN": -0.44, "PBEsol": -0.45, "LDA": -0.48, "HSE06": -0.41}, "d33_pm_per_V": {"r²SCAN+rVV10": 17.4, "r²SCAN": 15.6, "PBEsol": 16.3, "LDA": 16.5, "HSE06": 13.6}, "d31_pm_per_V": {"r²SCAN+rVV10": -7.8, "r²SCAN": -7.0, "PBEsol": -7.3, "LDA": -7.4, "HSE06": -6.0}, "d15_pm_per_V": {"r²SCAN+rVV10": -11.1, "r²SCAN": -10.4, "PBEsol": -11.3, "LDA": -11.6, "HSE06": -8.9}, "d33f_pm_per_V": {"r²SCAN+rVV10": 8.5, "r²SCAN": 7.99, "PBEsol": 8.25, "LDA": 8.1, "HSE06": 7.39}, "e31f_C_per_m2": {"r²SCAN+rVV10": -1.54, "r²SCAN": -1.42, "PBEsol": -1.41, "LDA": -1.52, "HSE06": -1.28}, "thickness_coupling_kt2_percent": {"r²SCAN+rVV10": 14.4, "r²SCAN": 13.0, "PBEsol": 12.4, "LDA": 13.5, "HSE06": 11.8}, "C33_GPa": {"r²SCAN+rVV10": 179, "r²SCAN": 180, "PBEsol": 173, "LDA": 187, "HSE06": 183}, "C11_GPa": {"r²SCAN+rVV10": 199, "r²SCAN": 198, "PBEsol": 188, "LDA": 204, "HSE06": 201}, "C12_GPa": {"r²SCAN+rVV10": 117, "r²SCAN": 113, "PBEsol": 109, "LDA": 121, "HSE06": 108}, "C13_GPa": {"r²SCAN+rVV10": 102, "r²SCAN": 98, "PBEsol": 95, "LDA": 106, "HSE06": 94}, "C44_GPa": {"r²SCAN+rVV10": 42, "r²SCAN": 43, "PBEsol": 39, "LDA": 41, "HSE06": 46}, "sound_speed_along_c_km_per_s": {"r²SCAN+rVV10": 6.65, "r²SCAN": 6.66, "PBEsol": 6.5, "LDA": 6.67, "HSE06": 6.67}, "gap_eV": {"r²SCAN+rVV10": 1.57, "r²SCAN": 1.59, "PBEsol": 1.02, "LDA": 1.14, "HSE06": 2.72}, "lattice_constants_A": {"r²SCAN+rVV10": [3.241, 5.146], "r²SCAN": [3.249, 5.165], "PBEsol": [3.247, 5.169], "LDA": [3.207, 5.107], "HSE06": [3.257, 5.176]}, "what_explains_them_in_r²SCAN+rVV10": {"c_over_a": 1.588, "mean_u": 0.386, "least_and_most_buckling_of_a_column_A": [0.23, 0.67], "volume_per_cation_site_A3": 23.4, "density_g_per_cm3": 4.719, "by_element": {"Zn": {"coordination": 4.0, "bond_A": 1.969, "bader_charge_e": 1.28, "born_charge_11_33_e": [2.01, 2.06], "shift_against_O_pm_per_MV_per_cm": 0.33, "shift_against_O_pm_per_percent_of_strain": 1.44}, "Mg": {"coordination": 4.0, "bond_A": 1.961, "bader_charge_e": 1.74, "born_charge_11_33_e": [1.89, 1.96], "shift_against_O_pm_per_MV_per_cm": 0.34, "shift_against_O_pm_per_percent_of_strain": 1.43}, "Ga": {"coordination": 4.0, "bond_A": 1.862, "bader_charge_e": 1.91, "born_charge_11_33_e": [2.73, 2.73], "shift_against_O_pm_per_MV_per_cm": 0.26, "shift_against_O_pm_per_percent_of_strain": 1.53}, "O": {"coordination": 3.9, "bond_A": 1.96, "bader_charge_e": -1.43, "born_charge_11_33_e": [-1.96, -2.01]}}, "largest_shear_stress_that_the_held_shape_leaves_GPa": 0.2, "vacancies'_and_guest_anions'_sites": [{"what": "cation vacancy", "bonded_sites": ["O", "O", "O", "O"], "nearest_dopant_A": 3.2}], "effective_polar_frequency_11_33_per_cm": [435, 384], "ions'_part_of_the_permittivity_33": {"linear": 5.01, "between fields of ±1 MV/cm": 5.01}, "with_the_ions_clamped": {"e33_C_per_m2": -0.46, "C33_GPa": 291}, "ions'_part_of_e33_C_per_m2": {"linear": 1.98, "between strains of ±0.5%": 1.98}}}}, "changes": {"from": "ZnO with Mg on 33.3% of the cation sites, stress-free", "the wurtzite phase's static permittivity along c": {"r²SCAN+rVV10": 0.46, "r²SCAN": 0.41, "PBEsol": 0.35, "LDA": 0.37, "HSE06": 0.38, "methods_agree_on_the_sign": "yes"}, "the wurtzite phase's e33, in C/m²": {"r²SCAN+rVV10": 0.07, "r²SCAN": 0.05, "PBEsol": 0.05, "LDA": 0.06, "HSE06": 0.04, "methods_agree_on_the_sign": "yes"}, "the wurtzite phase's d33 with its plane clamped, in pm/V": {"r²SCAN+rVV10": 1.15, "r²SCAN": 0.95, "PBEsol": 0.99, "LDA": 1.08, "HSE06": 0.74, "methods_agree_on_the_sign": "yes"}, "the wurtzite phase's thickness coupling kt², in %": {"r²SCAN+rVV10": 1.6, "r²SCAN": 1.3, "PBEsol": 1.2, "LDA": 1.6, "HSE06": 0.9, "methods_agree_on_the_sign": "yes"}, "the wurtzite phase's C33, in GPa": {"r²SCAN+rVV10": -18, "r²SCAN": -17, "PBEsol": -17, "LDA": -19, "HSE06": -15, "methods_agree_on_the_sign": "yes"}}, "r²SCAN+rVV10_structure_of_the_wurtzite_phase": {"cell_A": [[9.722, 0.0, 0.0], [0.0, 11.226, 0.0], [0.0, 0.0, 10.293]], "fractional_positions": {"Zn": "0.9999 0.0000 0.9985; 0.1698 0.2473 0.9985; 0.0008 0.1653 0.2514; 0.0002 0.9972 0.4992; 0.1639 0.2566 0.4971; 0.0018 0.1672 0.7484; 0.1706 0.4149 0.7475; 0.1657 0.9171 0.2537; 0.9999 0.6680 0.7502; 0.1660 0.9161 0.7505; 0.3319 0.1683 0.2551; 0.5008 0.4168 0.2563; 0.5002 0.2516 0.4991; 0.3365 0.5001 0.0017; 0.4989 0.7509 0.0003; 0.5010 0.9183 0.2521; 0.4987 0.7486 0.5007; 0.4995 0.9149 0.7517; 0.8318 0.2459 0.0018; 0.6682 0.1675 0.2534; 0.6660 0.9991 0.5018; 0.8362 0.2533 0.4964; 0.6642 0.1674 0.7510; 0.6612 0.4994 0.0035; 0.8331 0.9166 0.2531; 0.6745 0.4995 0.4974; 0.8336 0.7458 0.4995; 0.6672 0.6676 0.7517; 0.8338 0.9171 0.7505", "Mg": "0.1662 0.4170 0.2483; 0.0007 0.5003 0.9820; 0.1655 0.7512 0.9985; 0.1631 0.7478 0.4992; 0.3324 0.0011 0.0007; 0.4986 0.2520 0.0014; 0.3336 0.9988 0.5009; 0.3335 0.1654 0.7480; 0.4996 0.4172 0.7468; 0.3348 0.6674 0.2510; 0.3287 0.4997 0.4990; 0.3319 0.6661 0.7512; 0.6671 0.0008 0.9991; 0.8365 0.4180 0.2545; 0.8337 0.7512 0.9972; 0.6656 0.6666 0.2504", "Ga": "0.9987 0.6648 0.2492; 0.8337 0.4162 0.7510", "O": "0.9994 0.9977 0.1913; 0.1654 0.2489 0.1897; 0.9996 0.1631 0.4434; 0.1809 0.4108 0.4314; 0.9993 0.0004 0.6923; 0.1674 0.2485 0.6918; 0.9994 0.1666 0.9403; 0.1712 0.4147 0.9453; 0.9991 0.5091 0.1827; 0.1597 0.7446 0.1918; 0.9986 0.6829 0.4237; 0.1687 0.9153 0.4438; 0.9946 0.4963 0.7357; 0.1659 0.7488 0.6909; 0.9996 0.6709 0.9449; 0.1676 0.9168 0.9431; 0.3321 0.9992 0.1923; 0.5003 0.2503 0.1927; 0.3347 0.1639 0.4458; 0.5010 0.4199 0.4486; 0.3335 0.9984 0.6922; 0.4994 0.2508 0.6934; 0.3366 0.1652 0.9393; 0.5002 0.4162 0.9376; 0.3354 0.5020 0.1928; 0.5005 0.7508 0.1928; 0.3312 0.6676 0.4415; 0.4996 0.9156 0.4436; 0.3347 0.5017 0.6913; 0.4999 0.7474 0.6940; 0.3317 0.6683 0.9425; 0.4998 0.9179 0.9439; 0.6683 0.9998 0.1905; 0.8354 0.2515 0.1917; 0.6670 0.1648 0.4448; 0.8256 0.4115 0.4389; 0.6666 0.0007 0.6949; 0.8326 0.2579 0.6963; 0.6640 0.1667 0.9430; 0.8271 0.4134 0.9365; 0.6687 0.5005 0.1931; 0.8389 0.7449 0.1902; 0.6650 0.6669 0.4410; 0.8312 0.9156 0.4432; 0.6756 0.4961 0.6975; 0.8329 0.7499 0.6919; 0.6673 0.6667 0.9442; 0.8320 0.9168 0.9427"}}, "run_times": ["one phase's search with PET-MAD, and its r²SCAN+rVV10 relaxations in our DFT code, 2 runs (95 atoms): 290 to 1,191 s each on 8 vCPUs (AMD EPYC, Intel Xeon).", "r²SCAN+rVV10 relaxations and responses to fields and strains, for 1 phase, in our DFT code (95 atoms): 4,191 s on 16 vCPUs (AMD EPYC).", "the phases relaxed again in r²SCAN, in our DFT code, with steps from PET-MAD (95 atoms): 111 s on 8 vCPUs (Intel Xeon).", "r²SCAN relaxations and responses to fields and strains, for 1 phase, in our DFT code (95 atoms): 7,047 s on 16 vCPUs (Intel Xeon).", "the phases relaxed again in PBEsol, in our DFT code, with steps from PET-MAD (95 atoms): 87 s on 8 vCPUs (Intel Xeon).", "PBEsol relaxations and responses to fields and strains, for 1 phase, in our DFT code (95 atoms): 2,438 s on 16 vCPUs (AMD EPYC).", "the phases relaxed again in LDA, in our DFT code, with steps from PET-MAD (95 atoms): 74 s on 8 vCPUs (Intel Xeon).", "LDA relaxations and responses to fields and strains, for 1 phase, in our DFT code (95 atoms): 2,042 s on 16 vCPUs (AMD EPYC).", "HSE06 relaxations and responses to fields and strains, for 1 phase, in our DFT code (95 atoms): 228 s on one H100."]}